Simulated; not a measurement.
{"formula": "K2Sn2S5", "space_group": "C2/c", "property": "an insulator's quasiparticle gap, as photoemission measures it", "method": {"name": "a repeat of G₀W₀, starting from the crystal as relaxed in r²SCAN+rVV10", "program": "VASP 6.6.1", "settings": {"start": "r²SCAN"}, "as_run": ["G₀W₀ was repeated only on a coarser k-mesh and with the smaller bases, with no estimate of the repeat's own error. The corrections for finer meshes and for the largest basis are our DFT code's in both results, and are unchecked."], "by_quantity": ["band gap, least direct gap: G₀W₀ from r²SCAN"], "the_first_calculation_in_general": "One step of many-body perturbation theory corrects a starting functional's band edges for screened exchange and correlation. Excitons, phonons and spin–orbit coupling, which usually lower absorption edges, are left out. Started from r²SCAN it averaged 0.1 eV above 24 simple solids' measured gaps, and started from HSE06 0.3, scattering by 0.2. From r²SCAN, shallow filled d levels left gaps too narrow, by 1.4 eV in CuCl and 0.5 in ZnO, probably partly because our basis is incomplete. Our DFT code calculates the quasiparticle levels. Our own scripts extrapolate them in plane waves and k-points, interpolate the corrections onto the crystal's denser bands, and for heavy atoms may estimate spin–orbit coupling from its effect in r²SCAN."}, "notes": ["VASP repeated G₀W₀ from r²SCAN on the ground state's structure, with its own PAW files, on 2 k-points. VASP also repeated the runs that extrapolate the basis, up to a cutoff of 165 eV in the screening, on a coarse mesh. The corrections for finer meshes and higher cutoffs are our DFT code's."], "caution": "Some of these results are doubtful; see the notes after them.", "values": {"band_gap_by_G₀W₀_from_r²SCAN_in_eV": 2.84, "least_direct_gap_by_G₀W₀_from_r²SCAN_in_eV": 3.04, "excess_of_the_least_direct_gap_over_the_band_gap_by_G₀W₀_from_r²SCAN_in_eV": 0.19}, "structure": {"cell": {"a": 11.04, "b": 7.705, "c": 11.628, "beta": 108.19}, "sites": [["K", "8f", 0.2219, 0.1653, 0.3177], ["Sn", "8f", 0.0934, 0.3419, 0.9416], ["S", "4e", 0, 0.8236, 0.25], ["S", "8f", 0.02, 0.3677, 0.1191], ["S", "8f", 0.1965, 0.0476, 0.0396]], "relaxed_in": "r²SCAN+rVV10", "starting_structure": "a calculated one from the Materials Project"}, "notes_on_the_results": {"notes": ["Band gap by G₀W₀: 2.84 eV with VASP's runs in place of those of our DFT code, against 2.81 from our DFT code alone. The least direct gap is 3.04 eV, against 3.00.", "G₀W₀ was repeated only on a coarser k-mesh and with the smaller bases, with no estimate of the repeat's own error. The corrections for finer meshes and for the largest basis are our DFT code's in both results, and are unchecked."]}, "run_times": {"this_calculation": ["VASP, G₀W₀@r²SCAN quasiparticle energies with their ground state, 2 runs (18 atoms, 2 k-points): 13 min (1,152 bands, 100 eV screening cutoff) and 20 min (1,248 bands, 105 eV screening cutoff) on 16 vCPUs (AMD EPYC).", "VASP, G₀W₀@r²SCAN quasiparticle energies with their ground state (18 atoms, 2 k-points, 2,340 bands, 165 eV screening cutoff): 26 min on 60 vCPUs (Intel Xeon).", "Together these used 34 vCPU-hours."]}}